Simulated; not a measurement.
{"formula": "AgSn4Te5", "space_group": "I4/mmm", "property": "plasma frequency and Fermi velocity", "method": {"name": "r²SCAN+rVV10", "program": "The DFT code and BoltzTraP2 26.3.1", "known_error": "In our tests on 28 metals, its plasma frequencies missed the measured ones by 13% in the median and were mostly too high, most of all in the magnets Fe and FeSn, at 1.7 and 2.6 times the measured."}, "notes": ["BoltzTraP2 interpolated the bands from 1235 irreducible k-points. The sums over the Fermi surface are at 300 K, without spin–orbit coupling. The plasma frequency is Drude's, unscreened. All electrons are taken to have one mean free path λ, which isn't calculated. Correlations that make electrons heavier are left out."], "structure": {"cell": {"a": 4.39, "c": 31.055}, "sites": [["Ag", "2a", 0, 0, 0], ["Sn", "4e", 0, 0, 0.1976], ["Sn", "4e", 0, 0, 0.4036], ["Te", "2b", 0, 0, 0.5], ["Te", "4e", 0, 0, 0.0972], ["Te", "4e", 0, 0, 0.3003]], "relaxed_in": "r²SCAN+rVV10", "starting_structure": "a calculated one from the Alexandria database"}, "values": {"plasma_frequency_eV": 3.35, "rms_fermi_velocity_1e5_m_per_s": 5.62, "resistivity_times_mean_free_path_1e-16_ohm_m2": 26.5, "lowest_plasma_frequency_eV": 3.16, "highest_plasma_frequency_eV": 3.7, "resistivity_times_mean_free_path_along_best_axis_1e-16_ohm_m2": 22.2, "resistivity_times_mean_free_path_along_worst_axis_1e-16_ohm_m2": 29.4}, "ground_state": {"method": "r²SCAN+rVV10", "program": "dft", "energy_above_hull_meV_per_atom": 31, "magnetic_order": "none"}, "notes_on_the_results": {"notes": ["The plasma frequency is 3.16 eV in the ab plane and 3.70 along c, with a root mean square of 3.35. On their own k-mesh, these sums have 0.41 states per eV and atom at the Fermi level.", "The resistivity times λ is 29.4 × 10⁻¹⁶ Ω m² in the ab plane and 22.2 along c, with a harmonic mean of 26.5."]}, "run_times": {"this_property": ["r²SCAN+rVV10 single point with band energies, 9 runs (10 atoms, 243 k-points): from 8 s (bands at 35 k-points) to 44 s (bands at 1,235 k-points) on 16 vCPUs (AMD EPYC), summing to 3.2 min.", "BoltzTraP2, band interpolation and Boltzmann transport, 5 runs (10 atoms): from 3 s (5 bands, 35 irreducible k-points) to 11 s (5 bands, 1,235 irreducible k-points) on 4 vCPUs (AMD EPYC), summing to 26 s.", "Together these used 53 vCPU-minutes."]}}